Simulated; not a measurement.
{"formula": "ZnB2C8N8", "space_group": "P-3m1", "property": "Bader charges", "method": {"name": "r²SCAN+rVV10, with Bader's analysis of the density", "program": "our DFT code", "known_error": "In our tests on over 100 crystals, our DFT code's and VASP's mean charges of an element differed by 0.01 e in the median, and by about 0.3 e at most, in perchlorates, where our DFT code's match a calculation with all the electrons."}, "notes": ["Sites are numbered by element in the order of the structure's list, and are given only where an element's atoms differ by 0.05 e or more.", "A Bader charge is not an oxidation state: in a salt it's usually smaller, and in an alloy it also counts how the atoms share the space.", "Our own script averages the atoms' charges, and gives any maximum of the density on a bond between two like atoms of a non-metal or metalloid to those atoms.", "The remaining notes are on the crystal's structure and ground state.", "The gap in r²SCAN+rVV10 is typically 20 to 30% too narrow, by our tests."], "values": {"mean_charges_e": {"Zn": 1.46, "B": 2.14, "C": 0.62, "N": -1.33}, "charges_of_unlike_sites_e": {"C1": 0.53, "C2": 0.64, "N1": -1.28, "N2": -1.35}, "mean_basin_volumes_Å3": {"Zn": 8.8, "B": 1.9, "C": 12.2, "N": 21.2}}, "structure": {"cell": {"a": 7.463, "c": 5.876}, "sites": [["Zn", "1a", 0, 0, 0], ["B", "2d", "1/3", "2/3", 0.3631], ["C", "2d", "1/3", "2/3", 0.6319], ["C", "6i", 0.2181, 0.7819, 0.2711], ["N", "2d", "1/3", "2/3", 0.828], ["N", "6i", 0.1347, 0.8653, 0.2042]], "relaxed_in": "r²SCAN+rVV10", "starting_structure": "a calculated one from the Materials Project"}, "ground_state": {"method": "r²SCAN+rVV10", "program": "our DFT code", "energy_above_hull_meV_per_atom": 556, "magnetic_order": "none"}, "run_times": {"this_property": ["Our DFT code, r²SCAN+rVV10 single point with Bader charges (19 atoms, 175 k-points): 16 s on 16 vCPUs (AMD EPYC)."]}}